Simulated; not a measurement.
{"formula": "Ta2O5", "space_group": "C2/m", "property": "band gap", "method": {"name": "HSE06, without phonons or spin–orbit coupling, but for the values that name the coupling", "program": "dft", "known_error": "In our tests on 25 oxides of early transition metals to which it gave 2 to 4 eV, HSE06 missed the measured gap, mostly an edge of absorption, by 0.4 eV on average, and was usually too wide."}, "notes": ["The change that spin–orbit coupling makes to the gap is from HSE06 made self-consistent with it.", "Coordinates of k are in the reciprocal axes of the conventional cell."], "caution": "The crystal's structure or ground state is in some doubt; see the notes after the results.", "structure": {"cell": {"a": 38.951, "b": 3.83, "c": 3.868, "beta": 90.11}, "sites": [["Ta", "4i", 0.0487, 0, 0.0242], ["Ta", "4i", 0.2847, 0, 0.0279], ["Ta", "4i", 0.382, 0, 0.0299], ["O", "2a", 0, 0, 0], ["O", "4i", 0.0499, 0, 0.5059], ["O", "4i", 0.1049, 0, 0.9948], ["O", "4i", 0.2284, 0, 0.9971], ["O", "4i", 0.2834, 0, 0.51], ["O", "4i", 0.3333, 0, 0.0074], ["O", "4i", 0.3832, 0, 0.5119], ["O", "4i", 0.4383, 0, 0.0009]], "relaxed_in": "r²SCAN+rVV10", "starting_structure": "a calculated one from the Materials Project"}, "values": {"band_gap_eV": 3.82, "gap_type": "indirect", "valence_top_at": "zone-boundary point k = (0.5, 0.5, −0.5)", "conduction_bottom_at": "zone-boundary point k = (1, 0, 0)", "least_direct_gap_eV": 4.48, "least_direct_gap_at": "Γ", "band_gap_with_spin_orbit_eV": 3.8, "least_direct_gap_with_spin_orbit_eV": 4.41}, "measured": ["Measured on Ta2O5 (phase not stated): band gap 3.9 eV.", "Measured on Ta2O5 (Amm2): band gap 4.0 eV (powder, diffuse reflectance).", "Measured on Ta2O5 (phase not stated): band gap 4.0 eV.", "Measured on Ta2O5 (phase not stated): band gap 4.0 eV (n-type)."], "ground_state": {"method": "r²SCAN+rVV10", "program": "dft", "energy_above_hull_meV_per_atom": 34, "band_gap_eV": 2.82, "band_gap_with_spin_orbit_eV": 2.8, "magnetic_order": "none"}, "notes_on_the_results": {"notes": ["The remaining notes are on the crystal's structure and ground state.", "The crystal's relaxation began in space group C2 with 21 atoms in the primitive cell, and ended within 0.03 Å of the higher symmetry of space group C2/m.", "The crystal's strongest bonds, judged by their lengths, formed layers before its relaxation, and now form a three-dimensional network.", "The crystal lies 34 meV per atom above another structure of this formula, one built by analogy with a form of Nb₂O₅, in space group C2/c."]}, "run_times": {"this_property": ["HSE06 single point with band energies, 2 runs (21 atoms): 23 s (25 k-points, bands at 2 k-points) and 54 s (49 k-points, bands at 7 k-points) on 16 vCPUs (AMD EPYC).", "HSE06+SOC single point with band energies (21 atoms, 25 k-points, bands at 2 k-points): 3.2 min on 32 vCPUs (AMD EPYC).", "Together these used 2.1 vCPU-hours."]}}